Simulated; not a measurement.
{"formula": "K2HgSnSe4", "space_group": "I-42m", "property": "electric field gradients and quadrupole couplings", "method": {"name": "r²SCAN+rVV10", "program": "dft", "known_error": "These runs use's own PAW data, which differ from the ground state's."}, "notes": ["The gradients are for atoms at rest. Vzz is the tensor's principal value of largest size. A coupling is the size of eQVzz/h, for the isotope's tabulated quadrupole moment Q (Stone, IAEA, INDC(NDS)-0833, 2021).", "Spin–orbit coupling is left out, which can move the gradients at and beside Hg and Sn. In our tests it moved some heavy elements' by next to nothing, and Bi's in Bi₂Se₃ by over half.", "We haven't compared a gradient at Hg with measurement, so the known error doesn't cover it.", "The remaining notes are on the crystal's structure and ground state.", "The gap in r²SCAN+rVV10 is typically 20 to 30% too narrow, by our tests."], "caution": "Some of these results are doubtful; see the notes after them.", "structure": {"cell": {"a": 8.007, "c": 6.994}, "sites": [["K", "4c", 0, 0.5, 0], ["Hg", "2a", 0, 0, 0], ["Sn", "2b", 0, 0, 0.5], ["Se", "8i", 0.1743, 0.1743, 0.2685]], "relaxed_in": "r²SCAN+rVV10", "starting_structure": "a measured one from the Crystallography Open Database"}, "values": {"sites": {"K": {"Vzz_1e21_V_per_m2": 1.58, "asymmetry": 0.49, "isotope": "39K", "quadrupole_coupling_size_MHz": 2.3, "highest_NQR_line_MHz": 1.2}, "Hg": {"Vzz_1e21_V_per_m2": -10.5, "asymmetry": 0.0, "Vzz_axis": "along c", "isotope": "201Hg", "quadrupole_coupling_size_MHz": 98.1, "highest_NQR_line_MHz": 49.1}, "Sn": {"Vzz_1e21_V_per_m2": -2.4, "asymmetry": 0.0}, "Se": {"Vzz_1e21_V_per_m2": -27.7, "asymmetry": 0.95}}}, "ground_state": {"method": "r²SCAN+rVV10", "program": "dft", "energy_above_hull_meV_per_atom": 0, "magnetic_order": "none"}, "notes_on_the_results": {"notes": ["Where the asymmetry is near 1, Vzz's sign and axis say little."]}, "run_times": {"this_property": ["r²SCAN+rVV10 single point with electric field gradients (8 atoms, 192 k-points): 28 s on 4 vCPUs (Intel Xeon)."]}}